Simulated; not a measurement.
{"formula": "Ti3Ni2Pd", "space_group": "P4/mmm", "property": "electric field gradients and quadrupole couplings", "method": {"name": "r²SCAN", "program": "our DFT code", "known_error": "In our tests on 74 crystals, none a known magnet or with a U, 83 quadrupole couplings lay typically 10% from the measured ones, but small ones can be far off, and in four salts with nearly degenerate d orbitals Fe's Mössbauer splittings were mostly 1.6 to 3 times too large."}, "notes": ["The gradients are for atoms at rest. Vzz is the tensor's principal value of largest size. A coupling is the size of eQVzz/h, for the isotope's tabulated quadrupole moment Q (Stone, IAEA, INDC(NDS)-0833, 2021). A site's number counts its element's sites in the structure's order.", "The gradient at Pd is what is left of large parts that cancel. In our repeats of gradients over 0.3 × 10²¹ V/m² that passed our other checks, our DFT code's and VASP's sizes differed by over a quarter at 3 of 36 sites of Pd and 12 of 55 of Pt.", "The gradient at Ni is less sure than the known error says. In our repeats of gradients over 0.3 × 10²¹ V/m² that passed our other checks, our DFT code's and VASP's sizes differed by over a quarter at 17 of 48 sites of Ni and 12 of 44 of Ir, against 4% of all others.", "The gradients are those of the magnetic state, whose order, uneven filling of the orbitals or slight distortion can give a site a gradient or an asymmetry that the structure's symmetry forbids. Where it makes a site's atoms differ, the largest is given. An NQR line leaves out the hyperfine field of that order, which would split it.", "The remaining notes are on the crystal's structure and ground state.", "r²SCAN can give a metal moments that are too large, or that the real one lacks, and can choose the wrong order."], "caution": "Some of these results are doubtful; see the notes after them.", "structure": {"cell": {"a": 2.912, "c": 10.035}, "sites": [["Ti", "1a", 0, 0, 0], ["Ti", "2g", 0, 0, 0.3137], ["Ni", "2h", 0.5, 0.5, 0.1422], ["Pd", "1d", 0.5, 0.5, 0.5]], "relaxed_in": "r²SCAN", "starting_structure": "a calculated one from the Alexandria database"}, "values": {"sites": {"Ti1": {"Vzz_1e21_V_per_m2": 1.03, "asymmetry": 0.0, "Vzz_axis": "along c", "isotope": "49Ti", "quadrupole_coupling_size_MHz": 6.16, "highest_NQR_line_MHz": 1.32}, "Ti2": {"Vzz_1e21_V_per_m2": 0.36, "asymmetry": 0.0, "Vzz_axis": "along c", "isotope": "49Ti", "quadrupole_coupling_size_MHz": 2.14, "highest_NQR_line_MHz": 0.459}, "Ni": {"Vzz_1e21_V_per_m2": -1.11, "asymmetry": 0.0, "isotope": "61Ni", "quadrupole_coupling_size_MHz": 4.34, "highest_NQR_line_MHz": 2.17}, "Pd": {"Vzz_1e21_V_per_m2": 0.97, "asymmetry": 0.0, "isotope": "105Pd", "quadrupole_coupling_size_MHz": 15.5, "highest_NQR_line_MHz": 4.64}}}, "ground_state": {"method": "r²SCAN", "program": "our DFT code", "energy_above_hull_meV_per_atom": 51, "magnetic_order": "antiferromagnetic", "kind_of_order_is_decided_in_this_method": false}, "notes_on_the_results": {"notes": ["At Ti2, a coarser mesh of k-points changes the gradient by 9%.", "At Ni and Pd, a coarser mesh of k-points may change the gradient by up to a quarter, or by 0.04 × 10²¹ V/m² where it is small.", "The remaining notes are on the crystal's structure and ground state.", "The magnetic order is undecided, since the lowest states are too close to rank with confidence."]}, "run_times": {"this_property": ["Our DFT code, r²SCAN single point with electric field gradients, 2 runs (12 atoms, spin-polarised): 27 s (576 k-points) and 48 s (1,156 k-points) on 16 vCPUs (AMD EPYC)."]}}